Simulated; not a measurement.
{"title": "On ScF₃(100) at its fivefold site, one Sc atom takes 2 OCH₃ in exchange for the surface's halide", "sort": "ligand exchange", "process": "A model of a step in thermal atomic layer etching. Materials and reagents are varied systematically, so this pair needn't be a known or workable etch.", "surface": "ScF₃(100) at its fivefold site. The reacting atom is one of the top Sc atoms, chosen for its low coordination. It starts with 5 F as neighbours, of which no F is terminal.", "notation": "Each energy is that of its equation's right side less the left, so it's negative where energy is released. What isn't in square brackets is a gas.", "series": [{"series": "On fluorides and fluorinated surfaces, a metal atom takes 2 OCH₃ in exchange for the surface's halide", "what_changes": "the surface", "here": "ScF₃(100) at its fivefold site"}, {"series": "On ScF₃(100) at its fivefold site, one Sc atom takes 2 of an anionic ligand in exchange for the surface's halide", "what_changes": "the ligand", "here": "OCH₃"}, {"series": "On ScF₃(100) at its fivefold site, one Sc atom takes one OCH₃ after another", "what_changes": "their number", "here": 2}], "method": {"slab": "The slab was cut from the crystal, at r²SCAN+rVV10's lattice, as a stoichiometric and nonpolar one whose ending the learned potential PET-MAD chose. Both its sides were relaxed in r²SCAN+rVV10 before its lowest atoms were held. For this record DFT relaxed all but the 35 held atoms of the slab's 120 (Sc₃₀F₉₀), in a periodic cell of 12.72 by 12.72 Å at 90° (1.62 nm²) that is 32.5 Å high.", "dft": "Plane-wave PAW DFT in our DFT code, with a cutoff of 570 eV (around which the plane waves fade out), the Γ point alone, Gaussian smearing of 0.02 eV and a dipole correction. Each gas is one molecule in a box, at the same cutoff. Structures were converged on r²SCAN+rVV10's own forces, to 0.03 eV/Å unless a doubt says otherwise, by our optimiser, in which a learned potential only chooses the next point. Each energy is then a single point with a search for lower electronic states, magnetic ones included. The values in HSE06-D3(BJ), rev-vdW-DF2, RPBE and ωB97M-V are such single points on r²SCAN+rVV10's structures, and not those methods' own minima or saddles. RPBE has no dispersion term, so can put a state that dispersion binds, as it does a large adsorbed molecule, far too high.", "search": "Each changed surface was searched with the potential PET-MAD-S 1.6, learned from r²SCAN without spin, with D3(BJ) added, in 144 to 528 relaxations from random starts, short hot dynamics, ligands placed anew and hops of anions. Only forms in which every ligand is whole and bonded to the reacting atom, and no other metal atom has moved by over 1.6 Å, were counted. Those counts include a deeper search, from new starts and with more moves of anions, for the surface with 2 OCH₃ on its Sc atom and 2 F fewer and the surface without its Sc atom and 3 F. The vacancy was also searched without the limit on moves. More starts were then made from these states' forms and their relatives' (with other ligands, or more or fewer, on this slab or a like one), and most were first relaxed and ranked with a second learned potential. Such a start led DFT to the given form of [the surface without its Sc atom and 3 F] and [the surface without its Sc atom and 3 F, with its other metal atoms free to change sites]. This record's counts and times leave out that ranking, and the starts that weren't kept. Molecules' shapes and spins were searched with the learned potential OrbMol-v2. DFT relaxed the lowest one or few of each, and its own lowest is given. A lower form may exist.", "crystal": "The bulk crystal is ScF₃ in the space group Pm-3m, relaxed in r²SCAN+rVV10, with a 5×5×5 mesh of k-points."}, "known_errors": ["This sort missed our check against the temperatures at which chlorosilanes and TiCl₄ begin to etch fluoride powders, which tests only an order. Over 17 cases, the energy of an atom's whole removal from one flat face in r²SCAN+rVV10 put 28 of 38 like pairs (74%) in the measured order, where the mark was 75% and chance gives 50%. Those cases rest on seven slabs, and no other ligand or sort of surface was tested.", "A search with twice the effort and another seed led DFT to a form of one of the changed surfaces over 0.1 eV lower in 11 of 46 repeated cases (by up to 1.33 eV). Those repeats were made without any deeper search. On halides, slabs with 1.5 to 2.1 times the atoms changed 12 cases' energies by 0.076 eV on average (2.1% of their mean size), and by at most 0.22. VASP, on the same structures and where it found the same total moments, changed 26 cases' energies by 0.035 eV on average (1.3% of their mean size), and by at most 0.18. A finer k-mesh changed 24 cases' energies by 0.007 eV on average (0.2% of their mean size), and by at most 0.08.", "With two or more ligands on the atom, one search alone can miss a far lower form. ", "Molecules and crystals passed our check of the changes between like cases, against measured or tabulated enthalpies, which include the vibrations that these energies lack. r²SCAN+rVV10's mean errors, with their shares of the enthalpies' mean size, were 0.17 eV (5%) for 19 sublimations of halides, 0.10 eV (9%) for 13 gaseous dimers and adducts, 0.31 eV (33%) for 9 gas reactions that each exchange two to four F for Cl (half of it from InF₃ alone) and 0.33 eV (35%) for 4 reactions that form gaseous acetylacetonates. In the first two groups its values mostly lie above the enthalpies. On r²SCAN+rVV10's structures the four shares were 4, 8, 50 and 52% in HSE06-D3(BJ); 11, 10, 39 and 46% in rev-vdW-DF2; 43, 42, 41 and 53% in RPBE; 4, 5, 35 and 24% in ωB97M-V.", "Energies are electronic ones, extrapolated to no smearing, with no zero-point, thermal or entropy terms and no spin–orbit coupling. They hold for this slab and coverage, and the slab's size wasn't varied for this case.", "These are differences between minima. No barrier was calculated, nor any decomposition of the ligands, and each gas is the one written molecule, though some would condense or form larger ones."], "doubts": ["Some of these results are doubtful; see the notes after them."], "values": [{"quantity": "energy to take up the last ligand from its acid", "definition": "[the surface with 1 OCH₃ on its Sc atom and 1 F fewer] + CH₃OH → [the surface with 2 OCH₃ on its Sc atom and 2 F fewer] + HF", "eV": {"r²SCAN+rVV10": 0.54, "HSE06-D3(BJ)": 0.57, "rev-vdW-DF2": 0.54, "RPBE": 0.92, "ωB97M-V": 0.56}, "agreement": "The 4 methods with dispersion agree on the sign, and span 0.03 eV, or 6% of r²SCAN+rVV10's value. RPBE, without dispersion, has the same sign as r²SCAN+rVV10."}, {"quantity": "energy for the atom to leave with its ligands", "definition": "[the surface with 2 OCH₃ on its Sc atom and 2 F fewer] → [the surface without its Sc atom and 3 F] + ScF(OCH₃)₂", "eV": {"r²SCAN+rVV10": 5.22, "HSE06-D3(BJ)": 5.52, "rev-vdW-DF2": 4.88, "RPBE": 4.08, "ωB97M-V": 5.27}, "agreement": "The 4 methods with dispersion agree on the sign, and span 0.64 eV, or 12% of r²SCAN+rVV10's value. RPBE, without dispersion, has the same sign as r²SCAN+rVV10."}, {"quantity": "energy for the atom to leave as its plain halide", "definition": "[the starting surface] → [the surface without its Sc atom and 3 F] + ScF₃", "eV": {"r²SCAN+rVV10": 5.04, "HSE06-D3(BJ)": 5.53, "rev-vdW-DF2": 4.78, "RPBE": 4.57, "ωB97M-V": 5.09}, "agreement": "The 4 methods with dispersion agree on the sign, and span 0.75 eV, or 15% of r²SCAN+rVV10's value. RPBE, without dispersion, has the same sign as r²SCAN+rVV10."}, {"quantity": "energy of the whole removal from this site", "definition": "[the starting surface] + 2 CH₃OH → [the surface without its Sc atom and 3 F] + ScF(OCH₃)₂ + 2 HF", "eV": {"r²SCAN+rVV10": 6.08, "HSE06-D3(BJ)": 6.49, "rev-vdW-DF2": 5.76, "RPBE": 5.67, "ωB97M-V": 6.1}, "agreement": "The 4 methods with dispersion agree on the sign, and span 0.73 eV, or 12% of r²SCAN+rVV10's value. RPBE, without dispersion, has the same sign as r²SCAN+rVV10."}, {"quantity": "energy of the vacancy's healing", "definition": "[the surface without its Sc atom and 3 F] → [the surface without its Sc atom and 3 F, with its other metal atoms free to change sites]", "eV": {"r²SCAN+rVV10": -0.47, "HSE06-D3(BJ)": -0.46, "rev-vdW-DF2": -0.44, "ωB97M-V": -0.5}}, {"quantity": "energy of the whole removal from the bulk crystal", "definition": "[one Sc atom's share of the bulk crystal] + 2 CH₃OH → ScF(OCH₃)₂ + 2 HF", "eV": {"r²SCAN+rVV10": 4.8, "HSE06-D3(BJ)": 4.66, "rev-vdW-DF2": 4.25, "RPBE": 3.58, "ωB97M-V": 4.8}, "agreement": "The 4 methods with dispersion agree on the sign, and span 0.55 eV, or 11% of r²SCAN+rVV10's value. RPBE, without dispersion, has the same sign as r²SCAN+rVV10."}, {"quantity": "energy to take up the last ligand from another reagent", "definition": "[the surface with 1 OCH₃ on its Sc atom and 1 F fewer] + Si(CH₃)₃(OCH₃) → [the surface with 2 OCH₃ on its Sc atom and 2 F fewer] + SiF(CH₃)₃", "eV": {"r²SCAN+rVV10": -0.01, "HSE06-D3(BJ)": 0.06, "rev-vdW-DF2": 0.04, "RPBE": 0.31, "ωB97M-V": 0.05}, "agreement": "The 4 methods with dispersion lie on both sides of zero, and span 0.07 eV."}, {"quantity": "energy of the whole removal from this site by that reagent", "definition": "[the starting surface] + 2 Si(CH₃)₃(OCH₃) → [the surface without its Sc atom and 3 F] + ScF(OCH₃)₂ + 2 SiF(CH₃)₃", "eV": {"r²SCAN+rVV10": 4.98, "HSE06-D3(BJ)": 5.48, "rev-vdW-DF2": 4.75, "RPBE": 4.44, "ωB97M-V": 5.07}, "agreement": "The 4 methods with dispersion agree on the sign, and span 0.73 eV, or 15% of r²SCAN+rVV10's value. RPBE, without dispersion, has the same sign as r²SCAN+rVV10."}], "notes": ["The energies of leaving and removal are to the vacancy at the atom's own site. Adding the energy of healing gives them once its neighbours have moved. The healed form includes a wider rearrangement of the slab."], "states": {"about": "All of these are r²SCAN+rVV10's, unless a key names another method. An atom's number is its place in the cell, and a bonded neighbour is any atom within about 1.3 times the sum of the covalent radii. A slab's gap and edges are those of the whole thin slab at its k-points, surface states and underside included, so they aren't the material's own. Where a molecule has no bound empty level, its LUMO is a state of its box. The dipole is the whole cell's, and is positive where its positive end is on top. Numbers differ from state to state. Positions are those of the reacting atom, its ligands and their bonded neighbours, or of the atoms around a vacancy, with the vacuum along +z.", "each": [{"state": "the starting surface", "formula": "Sc₃₀F₉₀", "bonded_neighbours_Å": {"Sc23": "F70 1.92, F97 1.98, F98 1.99, F99 1.99, F92 1.99"}, "bonds_that_tie_it_to_the_surface_Å": {"Sc23": [1.92, 1.98, 1.99, 1.99, 1.99]}, "bader_charges_e": {"Sc23": 2.27}, "gap_eV": {"r²SCAN+rVV10": 5.96, "HSE06-D3(BJ)": 7.66}, "band_edges_from_the_vacuum_eV": {"r²SCAN+rVV10": {"highest_filled": -10.08, "lowest_empty": -4.12}, "HSE06-D3(BJ)": {"highest_filled": -11.18, "lowest_empty": -3.52}}, "dipole_e_Å": 0.01, "positions_Å": "Sc23 8.91 1.27 15.91; F70 8.82 1.41 13.99; F92 10.78 0.63 16.08; F97 9.55 3.12 16.28; F98 7.06 1.87 16.30; F99 8.31 -0.61 16.11"}, {"state": "the surface with 1 OCH₃ on its Sc atom and 1 F fewer", "formula": "Sc₃₀CH₃OF₈₉", "other_starts_relaxed_by_dft_lie_higher_by_eV": [0.09, 0.09, 0.14], "bonded_neighbours_Å": {"Sc23": "F70 1.99, F97 2.00, F99 2.02, F98 2.10, F92 2.10, O120 2.15"}, "bonds_that_tie_it_to_the_surface_Å": {"Sc23": [1.99, 2.0, 2.02, 2.1, 2.1]}, "ligands'_bonds_to_metal_atoms_Å": ["OCH₃: O120–Sc23 2.15, O120–Sc30 2.07"], "rise_from_its_starting_place_Å": -0.03, "bader_charges_e": {"Sc23": 2.26, "O120": -1.23, "sum over the ligands": -0.65}, "gap_eV": {"r²SCAN+rVV10": 4.57, "HSE06-D3(BJ)": 6.05}, "dipole_e_Å": 0.56}, {"state": "the surface with 2 OCH₃ on its Sc atom and 2 F fewer", "formula": "Sc₃₀C₂H₆O₂F₈₈", "other_starts_relaxed_by_dft_lie_higher_by_eV": [0.04, 0.12, 0.12], "bonded_neighbours_Å": {"Sc23": "F70 2.00, F98 2.05, F92 2.09, F97 2.14, O124 2.05, O119 2.19, C125 2.71"}, "bonds_that_tie_it_to_the_surface_Å": {"Sc23": [2.0, 2.05, 2.09, 2.14]}, "ligands'_bonds_to_metal_atoms_Å": ["OCH₃: O119–Sc23 2.19, O119–Sc30 2.05", "OCH₃: O124–Sc22 2.10, O124–Sc23 2.05"], "rise_from_its_starting_place_Å": 0.0, "bader_charges_e": {"Sc23": 2.22, "O119": -1.23, "O124": -1.22, "sum over the ligands": -1.3}, "gap_eV": {"r²SCAN+rVV10": 4.37, "HSE06-D3(BJ)": 5.84}, "band_edges_from_the_vacuum_eV": {"r²SCAN+rVV10": {"highest_filled": -7.72, "lowest_empty": -3.35}, "HSE06-D3(BJ)": {"highest_filled": -8.56, "lowest_empty": -2.72}}, "dipole_e_Å": 0.69, "positions_Å": "Sc22 10.26 5.10 16.34; Sc23 9.28 1.29 15.91; Sc30 12.49 0.15 16.05; F70 8.80 1.50 13.97; F92 11.14 1.20 14.96; F97 7.21 1.82 16.14; F98 8.47 -0.60 15.99; O119 10.82 0.40 17.19; C120 10.55 -0.32 18.39; H121 11.34 -1.05 18.59; H122 10.50 0.36 19.24; H123 9.60 -0.87 18.31; O124 9.58 3.14 16.72; C125 9.05 2.95 18.04; H126 9.80 3.17 18.79; H127 8.16 3.56 18.20; H128 8.72 1.90 18.18"}, {"state": "CH₃OH", "formula": "CH₄O", "bonded_neighbours_Å": {"H1": "O2 0.96"}, "bader_charges_e": {"H1": 0.56, "O2": -1.11}}, {"state": "HF", "formula": "HF", "bonded_neighbours_Å": {"H1": "F2 0.92"}, "bader_charges_e": {"H1": 0.72, "F2": -0.72}}, {"state": "the surface without its Sc atom and 3 F", "formula": "Sc₂₉F₈₇", "other_starts_relaxed_by_dft_lie_higher_by_eV": [0.4, 0.5, 0.62, 0.79], "bonded_neighbours_Å": {"Sc13": "F39 1.91, F69 2.00, F68 2.00, F70 2.00, F61 2.01", "Sc25": "F100 1.99, F109 2.03, F77 2.04, F90 2.04, F99 2.08, F101 2.21", "Sc23": "F97 2.00, F108 2.01, F95 2.02, F71 2.03, F92 2.11, F96 2.16", "Sc24": "F74 1.98, F98 2.00, F94 2.00, F108 2.13, F97 2.13, F99 2.14", "Sc28": "F86 2.00, F105 2.01, F106 2.03, F89 2.04, F109 2.11, F100 2.14", "F95": "Sc23 2.02, Sc22 2.11", "F90": "Sc25 2.04, Sc29 2.09"}, "gap_eV": {"r²SCAN+rVV10": 5.6, "HSE06-D3(BJ)": 7.32}, "dipole_e_Å": 0.18, "positions_Å": "Sc13 8.92 1.25 11.89; Sc23 7.74 -3.77 15.88; Sc24 6.18 -6.68 15.83; Sc25 3.96 2.60 15.89; Sc28 1.01 4.07 15.81; F90 2.55 1.25 15.30; F95 9.05 -5.18 15.27"}, {"state": "ScF(OCH₃)₂", "formula": "ScC₂H₆O₂F", "bonded_neighbours_Å": {"Sc1": "F2 1.87, O3 1.87, O8 1.87"}, "bader_charges_e": {"Sc1": 2.09, "F2": -0.75, "O3": -1.27, "O8": -1.27}, "homo_lumo_gap_eV": {"r²SCAN+rVV10": 4.34, "HSE06-D3(BJ)": 5.33}, "positions_Å": "Sc1 9.70 9.23 8.35; F2 11.52 8.89 8.13; O3 8.46 7.94 7.82; C4 7.48 7.03 7.44; H5 7.56 6.10 8.02; H6 6.47 7.44 7.59; H7 7.58 6.77 6.38; O8 9.16 10.85 9.09; C9 8.68 12.05 9.64; H10 9.12 12.23 10.62; H11 7.59 12.02 9.75; H12 8.93 12.89 8.99"}, {"state": "ScF₃", "formula": "ScF₃", "bonded_neighbours_Å": {"Sc1": "F3 1.84, F4 1.84, F2 1.84"}, "bader_charges_e": {"Sc1": 2.16, "F4": -0.72}}, {"state": "the surface without its Sc atom and 3 F, with its other metal atoms free to change sites", "formula": "Sc₂₉F₈₇", "other_starts_relaxed_by_dft_lie_higher_by_eV": [0.77, 0.79, 0.99, 1.0, 1.0, 1.1, 1.26], "bonded_neighbours_Å": {"Sc29": "F69 1.92, F96 1.96, F97 2.02, F91 2.02, F95 2.12", "F95": "Sc22 2.11, Sc29 2.12", "F69": "Sc29 1.92, Sc13 2.10", "F97": "Sc29 2.02, Sc23 2.17", "F96": "Sc29 1.96, Sc25 2.12", "F91": "Sc29 2.02, Sc26 2.12", "Sc26": "F81 1.95, F103 2.03, F104 2.04, F98 2.08, F109 2.09, F91 2.12", "Sc21": "F63 1.96, F105 2.04, F93 2.07, F107 2.10, F108 2.10, F92 2.10"}, "gap_eV": {"r²SCAN+rVV10": 5.53, "HSE06-D3(BJ)": 7.13}, "dipole_e_Å": 1.14}, {"state": "Si(CH₃)₃(OCH₃)", "formula": "SiC₄H₁₂O", "bonded_neighbours_Å": {"Si1": "O14 1.65, C6 1.86, C10 1.87, C2 1.87"}, "bader_charges_e": {"Si1": 3.05, "C10": -0.73, "O14": -1.42}}, {"state": "SiF(CH₃)₃", "formula": "SiC₃H₉F", "bonded_neighbours_Å": {"Si1": "F2 1.61, C11 1.86, C3 1.86, C7 1.86"}, "bader_charges_e": {"Si1": 3.06, "F2": -0.88, "C11": -0.75}}]}, "notes_on_the_results": {"doubts": ["In the surface without its Sc atom and 3 F, 3 atoms that lay over 6 Å from the site have moved by over 0.9 Å, so its energy includes a wider rearrangement, and may depend on the cell.", "Against the bulk crystal the vacancy costs 1.28 eV in r²SCAN+rVV10 but 1.83 in HSE06-D3(BJ), so its form may be peculiar to the former."]}, "run_times": ["r²SCAN+rVV10 relaxation in our DFT code, with the learned potential PET-MAD choosing the steps, 23 runs (116 to 128 atoms): 44 to 833 s each on 16 vCPUs (AMD EPYC, AMD EPYC 9755, Intel Xeon).", "r²SCAN+rVV10 single point in our DFT code, with a search for lower electronic states, 23 runs (116 to 128 atoms): 87 to 859 s each on 16 vCPUs (AMD EPYC, AMD EPYC 9755, Intel Xeon).", "search for low forms with the learned potential PET-MAD and D3(BJ), 5 runs (116 to 128 atoms): 1,046 to 3,509 s each on 16 vCPUs (AMD EPYC, Intel Xeon).", "search for low forms with the learned potential PET-MAD and D3(BJ), 3 runs (116 to 120 atoms): 1,536 to 3,007 s each on 32 vCPUs (AMD EPYC).", "rev-vdW-DF2 single point in our DFT code, with a search for lower electronic states, 5 runs (116 to 128 atoms): 55 to 214 s each on 16 vCPUs (AMD EPYC, AMD EPYC 9755, Intel Xeon).", "RPBE single point in our DFT code, with a search for lower electronic states, 5 runs (116 to 128 atoms): 38 to 154 s each on 16 vCPUs (AMD EPYC, AMD EPYC 9755, Intel Xeon).", "HSE06-D3(BJ) single point in our DFT code, with a search for lower electronic states, 4 runs (116 to 128 atoms): 18 to 24 s each on one H100.", "ωB97M-V single point in our DFT code, with a search for lower electronic states (120 atoms): 54 s on one H200.", "HSE06-D3(BJ) single point in our DFT code, with a search for lower electronic states (124 atoms): 606 s on 16 vCPUs (AMD EPYC).", "a run of our DFT code that needed more memory (124 atoms): 2,164 s on 16 vCPUs (AMD EPYC).", "ωB97M-V single point in our DFT code, with a search for lower electronic states, 4 runs (116 to 128 atoms): 52 to 70 s each on one H100.", "search for a molecule's low forms with the learned potential OrbMol-v2, 6 runs (2 to 18 atoms): 9 to 34 s each on 8 vCPUs (AMD EPYC, Intel Xeon).", "r²SCAN+rVV10 relaxation of a molecule in our DFT code, with the learned potential OrbMol-v2 choosing the steps, 6 runs (2 to 18 atoms): 12 to 38 s each on 16 vCPUs (AMD EPYC).", "r²SCAN+rVV10 single point of a molecule in our DFT code, with a search for lower electronic states, 5 runs (2 to 18 atoms): 32 to 57 s each on 8 vCPUs (AMD EPYC).", "rev-vdW-DF2 single point of a molecule in our DFT code, with a search for lower electronic states, 6 runs (2 to 18 atoms): 18 to 57 s each on 8 vCPUs (AMD EPYC).", "RPBE single point of a molecule in our DFT code, with a search for lower electronic states, 6 runs (2 to 18 atoms): 9 to 37 s each on 8 vCPUs (AMD EPYC).", "HSE06-D3(BJ) single point of a molecule in our DFT code, with a search for lower electronic states, 4 runs (2 to 14 atoms): 19 to 38 s each on 8 vCPUs (AMD EPYC).", "ωB97M-V single point of a molecule in our DFT code, with a search for lower electronic states, 3 runs (2 to 6 atoms): 60 to 80 s each on 8 vCPUs (AMD EPYC).", "a run of our DFT code that needed more memory, 2 runs (12 to 14 atoms): 55 to 114 s each on 8 vCPUs (AMD EPYC).", "r²SCAN+rVV10 single point of a molecule in our DFT code, with a search for lower electronic states (12 atoms): 67 s on 16 vCPUs (Intel Xeon).", "HSE06-D3(BJ) single point of a molecule in our DFT code, with a search for lower electronic states (12 atoms): 76 s on 16 vCPUs (Intel Xeon).", "ωB97M-V single point of a molecule in our DFT code, with a search for lower electronic states (12 atoms): 197 s on 16 vCPUs (Intel Xeon).", "HSE06-D3(BJ) single point of a molecule in our DFT code, with a search for lower electronic states (18 atoms): 10 s on one H200.", "ωB97M-V single point of a molecule in our DFT code, with a search for lower electronic states, 2 runs (14 to 18 atoms): 18 to 20 s each on one H200.", "r²SCAN+rVV10 single point of the bulk crystal in our DFT code, with a search for lower electronic states (4 atoms): 5 s on 16 vCPUs (AMD EPYC).", "rev-vdW-DF2 single point of the bulk crystal in our DFT code, with a search for lower electronic states (4 atoms): 4 s on 16 vCPUs (AMD EPYC).", "RPBE single point of the bulk crystal in our DFT code, with a search for lower electronic states (4 atoms): 5 s on 16 vCPUs (AMD EPYC).", "HSE06-D3(BJ) single point of the bulk crystal in our DFT code, with a search for lower electronic states (4 atoms): 13 s on one H200.", "ωB97M-V single point of the bulk crystal in our DFT code, with a search for lower electronic states (4 atoms): 16 s on one H200."]}